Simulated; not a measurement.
{"title": "A matched pair for the selective deposition of HfO₂: HfCp(NMe₂)₃, with EtI as the inhibitor, on Cu(111) and on SiO₂", "precursor": "HfCp(NMe₂)₃ [(cyclopentadienyl)tris(dimethylamido)hafnium]", "inhibitor": "EtI [iodoethane]", "co-reactant": "H₂O [water]", "series": ["Selective deposition: HfCp(NMe₂)₃ [(cyclopentadienyl)tris(dimethylamido)hafnium], after each inhibitor, on two surfaces. The first is bare Cu(111), and the second is amorphous SiO₂ with 4.1 OH per nm²"], "method": "Plane-wave PAW DFT, on periodic slabs. Learned potentials quenched any glass and proposed the poses and paths, and r²SCAN+rVV10 refined the lowest, so it gives the structures, bond lengths and charges. The other functionals' energies are single points on those structures, with hybrids only where the slab has a gap. A lower pose or path may exist, and only a few sorts of first reaction were searched. On a layer those were up to three sorts at what is left of the surface, and one attack on the inhibitor.", "known_errors": "Such calculations failed our test of whether they predict a measured selectivity. A kinetic rule, which we fixed beforehand, turned their energies into a call of growth on one surface, on the other, or with no selectivity. It was right for 22 of 50 published cases (44%), where always saying “no selectivity” is right for 25. Of the 25 selective cases it got 6 and had 3 backwards, and it called 9 of the other 25 selective. Where all the functionals agreed it was right for 19 of 38. On 24 further cases it got 11, as does that same guess. This tests the slabs, the energies and that rule together, and says nothing of any one energy's accuracy. The simpler comparisons of rates that are given here weren't tested themselves, and neither they nor the methods' agreement should be read as a forecast of whether or where a film grows. Each surface is one small, ideal patch, which is taken to stay as it is. A rate is that of the most reactive site that was found, however scarce, so a face with few such sites can seem as reactive as one with many. Steps, grain boundaries, dirt, later reactions, the precursor's decomposition in the gas and the growth of nuclei are left out, so a ratio of first steps' rates isn't a film's selectivity. This method's transition states missed our check against measurements: r²SCAN+rVV10 put 18 of 19, mostly of small molecules on silicon and metals, lower against the gas than experiments do, and was off by 0.38 eV on average (76% of their mean size, or 3.7 decades in a rate at 250 °C), and rev-vdW-DF2 by 0.30 eV (59%). A second check judged r²SCAN+rVV10's mean errors by pass marks that we fixed beforehand. Its measurements are mostly of small molecules, and its desorptions mostly of weakly bound ones, near 200 K. The 55 free-energy barriers to desorption from metals were 22% off, mostly too high, which passes, but is no better than guessing one value for all (rev-vdW-DF2 was 30% off, mostly too low, and misses). Without Au and Ag r²SCAN+rVV10's error is 32%, which would miss. The 31 on bare oxides and graphite were 18% off, which passes (rev-vdW-DF2 was 29% off, and misses). The 20 prefactors of desorption were 1.5 decades off, mostly too high, which only just passes, but is no better than guessing one value for all. The 16 free-energy barriers to a first reaction on metals were 26% off, mostly too low, which misses (rev-vdW-DF2 was 26% off, mostly too low, and misses). The 14 free-energy barriers to a layer's decomposition on metals were 51% off, mostly too high, which misses, and is no better than guessing one value for all (rev-vdW-DF2 was 50% off, and misses). The worst was four times too high, in a perfect layer that left its fragments no free site, and 3 more layers gave no value. The 10 chances that a precursor reacts at a collision were 4.2 decades off, too high in 8, which misses, and is no better than guessing one value for all (rev-vdW-DF2 was 4.0 decades off, too high in 8, and misses). About half of those references are our estimates from the dose that saturates a face, whereas the calculation is for its best site. The 12 chances that H₂ or CH₄ reacts at a collision with a metal were 1.6 decades off, too high in 12, which passes (rev-vdW-DF2 was 1.0 decades off, too high in 10, and passes). The 43 full layers' densities were 27% off, which misses. On metals the outcome was right for 42 of 43 molecules that react on heating, and 18 of 27 that leave whole, which misses. Another 5 of its slowest cases hadn't ended. No rate was checked for a precursor of Mo, Ru or Hf, on a native oxide, or for any precursor on a layer. The SiO₂ slab isn't in its lowest form. The values here count from the slab as it was prepared, unless they say otherwise.", "definitions": "Energies are electronic ones, in eV, with no zero-point term. A binding energy, a top and a reaction energy count from the surface and the molecule apart, and are negative where they lie lower. A reaction's top is its highest saddle, or what stands in for one, and its products may lie higher still. Its barrier is that top above the whole molecule's bound state, as it's given. No barrier was searched between that state and the gas or a path's start, so the desorption barrier is taken as the binding's size. A reaction's values are those of the site where its path was followed, and its product may lie lower at another. A table of the fastest reaction's rates takes each method's own fastest at each temperature. But on a layer each reaction's way in from the gas was followed too, and gives the top where it's the harder step. A layer's loss counts from the intact layer, with any co-reactant apart. It's that of one of the better-held molecules, so a weaker one may go sooner, and the last ones later. A method that has no value for it is given r²SCAN+rVV10's in the fates. Those and the uptakes are a freshly dosed layer's, before any co-reactant. A star marks what is bound to the surface, and ·H a molecule or ligand that has taken up a hydrogen.", "rates": {"about": "Rates are by transition-state theory, from each named method's energies on r²SCAN+rVV10's structures, with a value for each temperature. The spread is the range of the methods' logarithms. rev-vdW-DF2 and optB88-vdW are close kin, so their agreement shows little. Gases are ideal, with their translation, rigid rotation, symmetry number and spin. Calculated vibrations are r²SCAN+rVV10's harmonic ones, of the whole molecule and of the surface's light atoms that it engages. A small imaginary one counts as real, and any under 50 cm⁻¹ is raised to that. Estimated vibrations come from a rule of ours, which turns a gas's rigid motions into soft vibrations and is fitted to calculated ones, so their prefactors are only typical ones. On 919 calculated states, most of them outside that fit, it misses the free energy's thermal part by 12% on average (about 13-fold in a rate at 280 °C), and by far more with bulky ligands, so it's shifted to match a like calculated state where there is one. For a bulky precursor that is bonded or reacting on an insulator's layer, that shift instead comes from fits of ours to how tightly its structure is held, made on about 4,000 calculated states. With each face left out in turn, they miss those states' thermal part by 5% on average (about threefold in a rate at 250 °C). They're less sure in the most crowded states, and at a top that is no saddle. On a conductor's layer the same fits are used, and are less sure, since they were made on insulators. They're corrected there by half of their mean miss on the clean face, for that precursor or else for others. Every site is taken to cover 0.2 nm², to match the calculated one, to ignore its neighbours and to trap each molecule that strikes it while it's empty. Desorption follows from that by detailed balance. “At once” marks a constant over kT/h, about 10¹³ s⁻¹, where this theory fails and no spread is given. A reaction's rate is how fast an unreacted site is converted for good, if that were its only reaction. A product can fall back until its by-product leaves, or until a further step uses it up, which is assumed to take a second. Only the time that a site spends unreacted is counted, so a rate can exceed that step's. A layer's group that leaves as a molecule counts as lost only once it's in the gas. An H atom that splits off an arriving molecule on a metal is assumed not to return. The rate includes the wait for a molecule, so it can't exceed the collisions, and methods that all reach that limit may still differ on the barrier. Tunnelling, other conformers and a weakly bound molecule's free gliding are left out, so the spread isn't the whole error. These are single steps on an ideal face, and not rates of growth.", "celsius": [150, 250, 350], "pressures_Pa": {"precursor": 10, "inhibitor": 100, "co-reactant": 100}}, "surfaces": {"Cu(111)": {"is": "bare Cu(111)", "work_function_eV": {"r²SCAN+rVV10": 4.93}}, "SiO₂": {"is": "amorphous SiO₂ with 4.1 OH per nm²", "note": "This is one patch of 1.5 nm² of one glass, whose sites differ from each other and from other patches'. It has strained small rings, and hollows about 5 Å deep.", "slab's_band_edges_from_the_vacuum_eV": {"r²SCAN+rVV10": {"highest_filled": -8.15, "lowest_empty": -1.93}, "HSE06-D3(BJ)": {"highest_filled": -9.09, "lowest_empty": -1.75}}}}, "precursor_on_the_clean_surfaces": {"Cu(111)": {"cell": "0.88 nm², 64 atoms before the gas, 4×4 k-points and 510 eV", "doubts": ["Some of these results are doubtful; see the notes after them."], "whole_molecule": {"held_by": "3 bonds between its N and the face's Cu and 3 bonds between its Hf and the face's Cu", "shortest_distances_Å": {"its N to the face's Cu": 2.24, "its Hf to the face's Cu": 3.09}, "its_most_stretched_bond": "Hf–N, by 4%", "bader_charge_of_the_bound_molecule_e": 0.0, "binding_energy_eV": {"r²SCAN+rVV10": -1.37, "rev-vdW-DF2": -0.8, "optB88-vdW": -1.01, "spread": "0.57 eV (42%)"}, "vibrations": "calculated", "desorption": {"log10_prefactor_per_second_at_250_C": 21.4, "log10_rate_constant_per_second": {"r²SCAN+rVV10": [5.9, 8.9, 10.8], "rev-vdW-DF2": [12.6, "at once", "at once"], "optB88-vdW": [10.1, 12.3, "at once"], "spread": [6.7, null, null]}}}, "fastest_reaction_by_r²SCAN+rVV10_at_250_C": {"equation": "HfCp(NMe₂)₃ → C₁₁H₂₂HfN₃* + H*, by C–H scission", "doubts": ["Some of these results are doubtful; see the notes after them."], "sort": "scission of one of its C–H bonds", "lengths_at_its_top_Å": {"C–H, parting": 1.83}, "bader_charge_of_the_gas's_atoms_at_its_end_e": 0.03, "barrier_eV": {"r²SCAN+rVV10": 0.72, "rev-vdW-DF2": 0.46, "optB88-vdW": 0.47, "spread": "0.26 eV (36%)"}, "reaction_energy_eV": {"r²SCAN+rVV10": -0.87, "rev-vdW-DF2": -0.5, "optB88-vdW": -0.7, "spread": "0.37 eV (43%)"}, "vibrations": "calculated", "log10_prefactor_per_second_at_250_C": 15.0, "notes_on_the_results": {"doubts": ["By r²SCAN+rVV10 at 250 °C its H could return within a second, so its rate holds only if that H is carried off."]}}, "log10_rate_of_the_fastest_reaction_per_site_per_second": {"r²SCAN+rVV10": [4.1, 3.9, 3.3], "rev-vdW-DF2": [2.5, 1.6, 0.9], "optB88-vdW": [4.0, 3.3, 2.5], "spread": [1.6, 2.3, 2.4]}, "other_reactions": [{"equation": "HfCp(NMe₂)₃ → Hf(C₅H₅)(NMe₂)₂* + NMe₂*", "doubts": ["Some of these results are doubtful; see the notes after them."], "r²SCAN+rVV10": {"reaction_energy_eV": -1.3}, "notes_on_the_results": {"doubts": ["At 250 °C its product mostly falls back.", "On its path the molecule comes near its periodic image, so the values include that contact."]}}, {"equation": "HfCp(NMe₂)₃ → Hf(NMe₂)₃* + C₅H₅*", "doubts": ["Some of these results are doubtful; see the notes after them."], "r²SCAN+rVV10": {"reaction_energy_eV": -1.75}, "notes_on_the_results": {"doubts": ["Another proposed path, which might be lower, came to nothing in DFT.", "On its path the molecule comes near its periodic image, so the values include that contact.", "Its reaction energy is that of a lower form of the product, to which no way was calculated."]}}], "notes_on_the_results": {"doubts": ["The bound molecule comes within 2.3 Å of its periodic image, so its energy includes that contact."]}}, "SiO₂": {"cell": "1.45 nm², 101 atoms before the gas, 1×1 k-points and 540 eV", "doubts": ["Some of these results are doubtful; see the notes after them."], "whole_molecule": {"held_by": "1 hydrogen bond between its N and the face's H", "shortest_distances_Å": {"its N to the face's H": 1.6}, "its_most_stretched_bond": "Hf–N, by 5%", "bader_charge_of_the_bound_molecule_e": 0.15, "binding_energy_eV": {"r²SCAN+rVV10": -1.3, "rev-vdW-DF2": -1.15, "optB88-vdW": -1.51, "HSE06-D3(BJ)": -1.37, "ωB97M-V": -1.32, "spread": "0.36 eV (28%)"}, "vibrations": "calculated", "desorption": {"log10_prefactor_per_second_at_250_C": 20.6, "log10_rate_constant_per_second": {"r²SCAN+rVV10": [6.2, 9.0, 10.9], "rev-vdW-DF2": [8.0, 10.4, 12.0], "optB88-vdW": [3.7, 6.9, 9.1], "HSE06-D3(BJ)": [5.4, 8.3, 10.3], "ωB97M-V": [6.0, 8.8, 10.7], "spread": [4.3, 3.5, 2.9]}}}, "fastest_reaction_by_r²SCAN+rVV10_at_250_C": {"equation": "O–H* + HfCp(NMe₂)₃ → O–Hf(C₅H₅)(NMe₂)₂* + HNMe₂", "sort": "exchange of its NMe₂ with the face's O–H", "lengths_at_its_top_Å": {"O–H, parting": 1.85, "H–N, forming": 1.02, "Hf–O, forming": 2.92}, "barrier_eV": "Its top lies below the bound state that is given.", "reaction_energy_with_the_by_product_in_the_gas_eV": {"r²SCAN+rVV10": -1.74, "rev-vdW-DF2": -1.66, "optB88-vdW": -1.95, "HSE06-D3(BJ)": -1.9, "ωB97M-V": -1.85, "spread": "0.29 eV (17%)"}, "desorption_barrier_of_the_by_product_eV": {"r²SCAN+rVV10": 0.58, "rev-vdW-DF2": 0.46, "optB88-vdW": 0.57, "HSE06-D3(BJ)": 0.44, "ωB97M-V": 0.62, "spread": "0.18 eV (31%)"}, "vibrations": "calculated"}, "log10_rate_of_the_fastest_reaction_per_site_per_second": {"r²SCAN+rVV10": [4.1, 4.1, 4.0], "rev-vdW-DF2": [4.1, 4.1, 4.0], "optB88-vdW": [4.1, 4.1, 4.0], "HSE06-D3(BJ)": [4.1, 4.1, 4.0], "ωB97M-V": [4.1, 4.1, 4.0], "spread": [0.0, 0.0, 0.0]}, "other_reactions": [{"equation": "O–H* + HfCp(NMe₂)₃ → O–Hf(NMe₂)₃* + CpH", "doubts": ["Some of these results are doubtful; see the notes after them."], "r²SCAN+rVV10": {"reaction_energy_with_the_by_product_in_the_gas_eV": -0.67}, "notes_on_the_results": {"doubts": ["Another proposed path, which might be lower, came to nothing in DFT."]}}], "notes_on_the_results": {"doubts": ["One of its paths starts from a minimum at about -1.8 eV in r²SCAN+rVV10, which lies below the bound molecule but wasn't counted as whole. A molecule that settles there is held more firmly, and may face higher barriers, than is given."]}}}, "inhibitor_on_the_clean_surfaces": {"Cu(111)": {"cell": "0.88 nm², 64 atoms before the gas, 4×4 k-points and 510 eV", "whole_molecule": {"held_by": "2 bonds between its I and the face's Cu", "shortest_distances_Å": {"its I to the face's Cu": 2.72}, "bader_charge_of_the_bound_molecule_e": 0.09, "binding_energy_eV": {"r²SCAN+rVV10": -0.87, "rev-vdW-DF2": -0.66, "optB88-vdW": -0.7, "spread": "0.21 eV (24%)"}, "vibrations": "calculated", "desorption": {"log10_prefactor_per_second_at_250_C": 16.0, "log10_rate_constant_per_second": {"r²SCAN+rVV10": [6.7, 8.5, 9.7], "rev-vdW-DF2": [9.2, 10.5, 11.4], "optB88-vdW": [8.7, 10.1, 11.1], "spread": [2.5, 2.0, 1.7]}}}, "fastest_reaction_by_r²SCAN+rVV10_at_250_C": {"equation": "EtI → I* + C₂H₅*", "sort": "scission of its C–I bond", "lengths_at_its_top_Å": {"C–I, parting": 2.71}, "bader_charge_of_the_gas's_atoms_at_its_end_e": -0.65, "barrier_eV": {"r²SCAN+rVV10": 0.26, "rev-vdW-DF2": 0.34, "optB88-vdW": 0.33, "spread": "0.08 eV (31%)"}, "top_eV": {"r²SCAN+rVV10": -0.61, "rev-vdW-DF2": -0.32, "optB88-vdW": -0.37, "spread": "0.29 eV (48%)"}, "reaction_energy_eV": {"r²SCAN+rVV10": -1.85, "rev-vdW-DF2": -1.29, "optB88-vdW": -1.28, "spread": "0.57 eV (31%)"}, "vibrations": "calculated", "log10_prefactor_per_second_at_250_C": 13.7}, "log10_rate_of_the_fastest_reaction_per_site_per_second": {"r²SCAN+rVV10": [5.3, 5.2, 3.6], "rev-vdW-DF2": [3.9, 1.0, -0.9], "optB88-vdW": [3.8, 0.9, -1.0], "spread": [1.5, 4.3, 4.6]}, "other_reactions": [{"equation": "EtI → C₂H₄I* + H*, by C–H scission", "doubts": ["Some of these results are doubtful; see the notes after them."], "r²SCAN+rVV10": {"reaction_energy_eV": -0.34}, "notes_on_the_results": {"doubts": ["Another proposed path, which might be lower, came to nothing in DFT.", "Its reaction energy is that of a lower form of the product, to which no way was calculated."]}}]}, "SiO₂": {"cell": "1.45 nm², 101 atoms before the gas, 1×1 k-points and 540 eV", "whole_molecule": {"held_by": "1 hydrogen bond between its I and the face's H", "shortest_distances_Å": {"its I to the face's H": 2.71}, "bader_charge_of_the_bound_molecule_e": 0.06, "binding_energy_eV": {"r²SCAN+rVV10": -0.75, "rev-vdW-DF2": -0.73, "optB88-vdW": -0.93, "HSE06-D3(BJ)": -0.88, "ωB97M-V": -0.76, "spread": "0.20 eV (27%)"}, "vibrations": "calculated", "desorption": {"log10_prefactor_per_second_at_250_C": 16.2, "log10_rate_constant_per_second": {"r²SCAN+rVV10": [8.6, 10.1, 11.1], "rev-vdW-DF2": [8.9, 10.3, 11.3], "optB88-vdW": [6.5, 8.4, 9.6], "HSE06-D3(BJ)": [7.0, 8.8, 10.0], "ωB97M-V": [8.5, 10.0, 11.0], "spread": [2.4, 1.9, 1.7]}}}, "fastest_reaction_by_r²SCAN+rVV10_at_250_C": {"equation": "O–H* + EtI → O–C₂H₅* + HI", "sort": "exchange of its I with the face's O–H", "lengths_at_its_top_Å": {"O–H, parting": 0.99, "C–I, parting": 3.26, "H–I, forming": 2.37, "C–O, forming": 2.37}, "barrier_eV": {"r²SCAN+rVV10": 2.0, "rev-vdW-DF2": 1.96, "optB88-vdW": 1.98, "HSE06-D3(BJ)": 2.22, "spread": "0.26 eV (13%)"}, "top_eV": {"r²SCAN+rVV10": 1.26, "rev-vdW-DF2": 1.24, "optB88-vdW": 1.05, "HSE06-D3(BJ)": 1.34, "spread": "0.29 eV (23%)"}, "reaction_energy_with_the_by_product_in_the_gas_eV": {"r²SCAN+rVV10": 0.35, "rev-vdW-DF2": 0.32, "optB88-vdW": 0.27, "HSE06-D3(BJ)": 0.33, "spread": "0.08 eV (23%)"}, "desorption_barrier_of_the_by_product_eV": {"r²SCAN+rVV10": 0.52, "rev-vdW-DF2": 0.5, "optB88-vdW": 0.58, "HSE06-D3(BJ)": 0.61, "spread": "0.11 eV (21%)"}, "vibrations": "calculated", "log10_prefactor_per_second_at_250_C": 12.9}, "log10_rate_of_the_fastest_reaction_per_site_per_second": {"r²SCAN+rVV10": [-13.6, -10.7, -8.7], "rev-vdW-DF2": [-13.3, -10.5, -8.5], "optB88-vdW": [-11.2, -8.7, -7.0], "HSE06-D3(BJ)": [-14.5, -11.4, -9.3], "spread": [3.3, 2.7, 2.3]}}}, "inhibitor_layers": {"Cu(111)": {"form": "a layer of C₂H₅ and I from EtI, held by C–Cu bonds (EtI → C₂H₅* + I*)", "molecules_in_the_cell": 4, "molecules_per_nm2": 2.7, "height_Å": 3.8, "bonds_to_the_face_of_its_largest_fragment": {"C–Cu": {"for_each_molecule": 3.0, "mean_Å": 2.26}}, "share_of_the_face_hidden_from_above": 0.83, "widest_opening_from_above_Å": 1.5, "widest_opening_with_one_missing_Å": 5.1, "energy_of_adding_the_first_eV": {"r²SCAN+rVV10": -1.86, "rev-vdW-DF2": -1.28, "optB88-vdW": -1.25, "spread": "0.61 eV (33%)"}, "loss_by_heat": {"equation": "C₂H₅* → C₂H₄ + H*", "top_eV": {"r²SCAN+rVV10": 0.78, "rev-vdW-DF2": 0.77, "optB88-vdW": 0.82, "spread": "0.05 eV (6%)"}, "reaction_energy_with_the_by_product_in_the_gas_eV": {"r²SCAN+rVV10": 0.95, "rev-vdW-DF2": 0.73, "optB88-vdW": 0.74, "spread": "0.22 eV (23%)"}, "vibrations": "calculated", "log10_rate_per_molecule_per_second": {"r²SCAN+rVV10": [5.0, 6.5, 7.5], "rev-vdW-DF2": [5.1, 6.5, 7.6], "optB88-vdW": [4.5, 6.1, 7.2], "spread": [0.6, 0.4, 0.4]}}, "loss_by_H₂O": {"equation": "C₂H₅* + H₂O → C₂H₆ + OH*", "top_eV": {"r²SCAN+rVV10": 0.4, "rev-vdW-DF2": 0.49, "optB88-vdW": 0.44, "spread": "0.09 eV (22%)"}, "reaction_energy_with_the_by_product_in_the_gas_eV": {"r²SCAN+rVV10": -0.87, "rev-vdW-DF2": -0.79, "optB88-vdW": -0.83, "spread": "0.08 eV (9%)"}, "vibrations": "calculated", "log10_rate_per_molecule_per_second": {"r²SCAN+rVV10": [-2.2, -1.4, -0.8], "rev-vdW-DF2": [-3.3, -2.2, -1.5], "optB88-vdW": [-2.6, -1.7, -1.1], "spread": [1.1, 0.8, 0.7]}}}, "SiO₂": {"no_layer": "No layer was built, since by r²SCAN+rVV10 the whole molecule leaves within a second even at 100 °C, and no reaction that was found would leave a lasting product within an hour at 1 kPa and up to 400 °C."}}, "precursor_on_a_full_layer": {"Cu(111)": {"note": "These take the layer as given, though r²SCAN+rVV10 doesn't show it to stay at 150 or 250 or 350 °C.", "cell": "1.48 nm², with 140 atoms in the slab and its layer, 2×2 k-points and a cutoff of 510 eV", "not_searched": ["The clean face's reaction HfCp(NMe₂)₃ → Hf(NMe₂)₃* + C₅H₅* wasn't searched here."], "whole_molecule": {"held_by": "no bond or hydrogen bond, going by distances", "shortest_distances_Å": {"its Hf to an inhibitor's I": 4.29}, "height_of_its_Hf_above_the_undisturbed_layer's_highest_heavy_atom_Å": 3.8, "bader_charge_of_the_bound_molecule_e": -0.02, "binding_energy_eV": {"r²SCAN+rVV10": -0.82, "rev-vdW-DF2": -0.7, "optB88-vdW": -0.96, "spread": "0.26 eV (32%)"}, "vibrations": "estimated", "desorption": {"log10_prefactor_per_second_at_250_C": 19.1, "log10_rate_constant_per_second": {"r²SCAN+rVV10": [10.6, 12.3, "at once"], "rev-vdW-DF2": [12.1, "at once", "at once"], "optB88-vdW": [9.1, 11.0, 12.3], "spread": [3.0, null, null]}}}, "fastest_reaction_by_r²SCAN+rVV10_at_250_C": {"equation": "HfCp(NMe₂)₃ → C₁₁H₂₂HfN₃* + H*, by C–H scission", "doubts": ["Some of these results are doubtful; see the notes after them."], "sort": "scission of one of its C–H bonds", "lengths_at_its_top_Å": {"C–H, parting": 1.83}, "barrier_eV": {"r²SCAN+rVV10": 0.88, "rev-vdW-DF2": 0.9, "optB88-vdW": 0.9, "spread": "0.02 eV (2%)"}, "top_eV": {"r²SCAN+rVV10": 0.06, "rev-vdW-DF2": 0.21, "optB88-vdW": -0.06, "spread": "0.27 eV"}, "reaction_energy_eV": {"r²SCAN+rVV10": -0.05, "rev-vdW-DF2": 0.08, "optB88-vdW": -0.18, "spread": "0.26 eV"}, "vibrations": "estimated", "log10_prefactor_per_second_at_250_C": 12.6, "notes_on_the_results": {"doubts": ["By r²SCAN+rVV10 at 250 °C its H could return within a second, so its rate holds only if that H is carried off.", "Its saddle wasn't followed down to the reactants and the products.", "Its product has a HfC₁₁H₂₂N₃ with no bond to the face or the layer. Whether that would stay wasn't calculated.", "The search moved inhibitors by up to 3.0 Å across the face, and the energies include that. No barrier to those moves was calculated, so the layer may block more than this shows."]}}, "log10_rate_of_the_fastest_reaction_per_site_per_second": {"r²SCAN+rVV10": [-3.3, -3.2, -3.1], "rev-vdW-DF2": [-5.0, -4.6, -4.3], "optB88-vdW": [-1.9, -2.1, -2.2], "spread": [3.1, 2.5, 2.1]}}}, "precursor_on_a_layer_with_one_molecule_missing": {"Cu(111)": {"note": "These take the layer as given, though r²SCAN+rVV10 doesn't show it to stay at 150 or 250 or 350 °C.", "cell": "1.48 nm², with 132 atoms in the slab and its layer, 2×2 k-points and a cutoff of 510 eV", "not_searched": ["No further reaction was searched, since in the learned potential the precursor reacts freely with the face itself."], "whole_molecule": {"held_by": "no bond or hydrogen bond, going by distances", "shortest_distances_Å": {"its C to the face's Cu": 2.54}, "height_of_its_Hf_above_the_undisturbed_layer's_highest_heavy_atom_Å": 2.1, "bader_charge_of_the_bound_molecule_e": 0.07, "binding_energy_eV": {"r²SCAN+rVV10": -1.19, "rev-vdW-DF2": -0.95, "optB88-vdW": -1.24, "spread": "0.29 eV (24%)"}, "vibrations": "estimated", "desorption": {"log10_prefactor_per_second_at_250_C": 19.1, "log10_rate_constant_per_second": {"r²SCAN+rVV10": [6.3, 8.7, 10.4], "rev-vdW-DF2": [9.1, 11.0, 12.3], "optB88-vdW": [5.6, 8.2, 10.0], "spread": [3.5, 2.8, 2.3]}}}, "fastest_reaction_by_r²SCAN+rVV10_at_250_C": {"equation": "HfCp(NMe₂)₃ → C₁₁H₂₂HfN₃* + H*, by C–H scission", "doubts": ["Some of these results are doubtful; see the notes after them."], "sort": "scission of one of its C–H bonds", "lengths_at_its_top_Å": {"C–H, parting": 1.78}, "barrier_eV": {"r²SCAN+rVV10": 0.76, "rev-vdW-DF2": 0.73, "optB88-vdW": 0.75, "spread": "0.03 eV (4%)"}, "top_eV": {"r²SCAN+rVV10": -0.43, "rev-vdW-DF2": -0.23, "optB88-vdW": -0.49, "spread": "0.26 eV (60%)"}, "reaction_energy_eV": {"r²SCAN+rVV10": -0.65, "rev-vdW-DF2": -0.42, "optB88-vdW": -0.68, "spread": "0.26 eV (40%)"}, "vibrations": "estimated", "log10_prefactor_per_second_at_250_C": 12.8, "notes_on_the_results": {"doubts": ["By r²SCAN+rVV10 at 250 °C its H could return within a second, so its rate holds only if that H is carried off.", "Its product has a HfC₁₁H₂₂N₃ with no bond to the face or the layer. Whether that would stay wasn't calculated."]}}, "log10_rate_of_the_fastest_reaction_per_site_per_second": {"r²SCAN+rVV10": [2.8, 1.8, 1.1], "rev-vdW-DF2": [0.5, -0.1, -0.5], "optB88-vdW": [3.5, 2.4, 1.6], "spread": [3.0, 2.5, 2.1]}}}, "comparison": {"about": "These are calculated steps on ideal slabs, and no forecast of whether or where a film grows, even where the methods agree. A rule that we built on such steps called 22 of 50 published cases of selective deposition rightly (44%), where always saying “no selectivity” gets 25. What follows comes from the same states as the rates above. The precursor's uptake is how often an empty site gains it for at least a second. Where the bound molecule stays that long, every collision is assumed to count, less any that a calculated saddle before that state turns back. Otherwise it's the collisions times the chance of its likeliest reaction that leaves its central atom there. It has a range where a product can fall back or carry that atom off, or where the whole molecule, if it ignored its neighbours, would fill most sites but leaves within a second, as the further step that uses that state up takes a second or no time. Where r²SCAN+rVV10 has a by-product leave within that second, its calculated exit is the further step, and gives no range. By our own criterion the inhibitor stays where a lone molecule takes the layer's form within 100 s at 100 Pa, and then can't return to the gas within a second. A form that loses an H to a metal, or an acidic one to a bare metallic nitride's N or a metal's adsorbed O (whose hop to the metal is assumed), stays instead unless it's over 0.2 eV uphill in free energy, with that H adsorbed or gone as H₂ at 0.1 Pa, and always where we lack the H's energy. The layer is then taken to be complete, unless heat removes one of its molecules, or takes one over the top of a scission on a metal (other than a β hydrogen's), within a second, which may only thin it, and the precursor then has no rate. Nor has it where a form that wouldn't last crosses such a top, or loses one of two fragments other than H, sooner than it returns to the gas. Otherwise, where no form stays the surface is taken to be clean, though a few molecules may still break there, and where only another form does, whose layer wasn't calculated, the precursor has no rate. A layer is full by our own cut-off on what a further molecule gains, and a missing molecule's site is as it was before the inhibitor came. Further bonds, cross-links and reactions of a molecule's leftover ligands are left out, and only a few sorts of loss were searched. A form that has given off a by-product is assumed not to return, though on a hydroxylated oxide it might, by taking a neighbouring OH's proton.", "the_inhibitor's_fate": {"Cu(111)": {"r²SCAN+rVV10": ["thins or decomposes", "thins or decomposes", "thins or decomposes"], "rev-vdW-DF2": ["thins or decomposes", "thins or decomposes", "thins or decomposes"], "optB88-vdW": ["thins or decomposes", "thins or decomposes", "thins or decomposes"]}, "SiO₂": {"r²SCAN+rVV10": ["reacts too slowly to stay", "reacts too slowly to stay", "reacts too slowly to stay"], "rev-vdW-DF2": ["reacts too slowly to stay", "reacts too slowly to stay", "reacts too slowly to stay"], "optB88-vdW": ["reacts too slowly to stay", "reacts too slowly to stay", "reacts too slowly to stay"], "HSE06-D3(BJ)": ["reacts too slowly to stay", "reacts too slowly to stay", "reacts too slowly to stay"]}}, "log10_of_the_precursor's_uptake_on_Cu(111)_over_that_on_SiO₂": {"without the inhibitor": {"r²SCAN+rVV10": [0.0, -0.1, -0.8], "rev-vdW-DF2": [-1.6, -2.5, -3.1], "optB88-vdW": [-0.1, -0.8, -1.6], "spread": [1.6, 2.4, 2.3]}}, "at_250_C": {"the inhibitor": "By r²SCAN+rVV10, on Cu(111) the inhibitor thins or decomposes, and on SiO₂ it reacts too slowly to stay. On Cu(111) heat removes a better-held molecule of the layer in about 10^-6 s (C₂H₅* → C₂H₄ + H*, +0.9 eV). What that leaves can differ from the calculated gap. On Cu(111) H₂O removes a better-held molecule of the layer in about 10^1 s (C₂H₅* + H₂O → C₂H₆ + OH*, -0.9 eV). What that leaves can differ from the calculated gap.", "without the inhibitor": "By r²SCAN+rVV10, on Cu(111) the precursor is taken up by reacting (HfCp(NMe₂)₃ → C₁₁H₂₂HfN₃* + H*, by C–H scission), at about 10^4 s⁻¹. On Cu(111) that holds only if the H that it loses doesn't return, which is unlikely unless it reacts further, as the step is uphill in free energy even with that H gone as H₂. On SiO₂ the precursor is taken up by reacting (O–H* + HfCp(NMe₂)₃ → O–Hf(C₅H₅)(NMe₂)₂* + HNMe₂), at about 10^4 s⁻¹. Its calculated uptake is within tenfold on the two by r²SCAN+rVV10 and optB88-vdW, but at least tenfold faster on SiO₂ by rev-vdW-DF2. It's over 1 s⁻¹ on both by all 3 methods."}}, "run_times": {"about": "Measured hours of all the calculations that this pair draws on, most of which other records share. A card is a GPU.", "programs": ["dft", "dft", "PET-MAD-S 1.6.0", "dft-python", "simple-dftd3 1.7"], "r²SCAN+rVV10": {"core_hours": 2023.68, "card_hours": 0.39}, "rev-vdW-DF2": {"core_hours": 190.58}, "optB88-vdW": {"core_hours": 193.26}, "HSE06-D3(BJ)": {"core_hours": 6.67, "card_hours": 0.08}, "ωB97M-V": {"core_hours": 18.48, "card_hours": 0.18}, "searches, and other runs": {"core_hours": 571.44, "card_hours": 0.22}}}